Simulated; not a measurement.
{"material": "amorphous SiO₂/largely crystalline HfO₂ with an oxide layer of 50% Na and 50% Tc, at 10.9×10¹⁴ cations/cm²", "family": "thinner and thicker dipole layers between amorphous silica and largely crystalline hafnia", "design": {"dopant": "Na", "codopant": "Tc", "share": 50, "cations": 12}, "added_cations_1e14_per_cm2": {"Na": 5.44, "Tc": 5.44}, "method": "Learned potentials made this structure. NEP89 quenched the two films, and PET-MAD relaxed them, and then, with every mass set to 25 u, melted the middle of the stack at 5000 K, held it at 3200 K for 4.5 ps, cooled it to 1400 K in 9 ps and then to 100 K, and relaxed it. r²SCAN at 500 eV (PAW, Γ point, dipole correction) then relaxed it for up to 12 steps, towards 0.12 eV/Å. Atoms tagged 0 stayed where the potentials put them, and those tagged 2 moved as one body. The undoped stacks' and crystalline oxides' values were calculated beforehand in the DFT code, with the same PAW files. A threshold shift is the vacuum step of a blank, which is the same stack with a layer of HfO₂, less this stack's. In trials with Tc alone, at eight cations a cell, no chain of bonds joined the silica to the hafnia in 8 of 11 cells. The shift of such a cell is that of two separate faces with the oxide between them, and not of a bonded gate stack. The blank's layer has as many cations as this one. What HSE06 adds to the blank is taken from a blank with eight. No cell was tested for whether bonds still join the silica to the hafnia.", "check_against_measurements": "At this dose the method failed its check. With La, Al and Y, mean shifts from the blank were 0.37 V off, where predicting no shift gives 0.29, though the three came out in the measured order. From the stack with no layer, which wasn't the check's zero, they were 0.20 V off. The measured values were interpolated or scaled from other doses, and the other elements and quantities are unchecked at this one. No measured shift was compared for Na. No measured shift was compared for Tc.", "limits": "There is no silicon channel, gate metal or fixed charge, and the layer was put at the interface by hand. The potentials have no explicit long-range electrostatics. PET-MAD's energies favour large dipoles more than r²SCAN's do, so it probably exaggerates differences between layers. The slab's free faces can set its gap. The melt's height is fixed by an assumed volume for each oxide, which the added thickness mostly repeats.", "note": "This is one small glass. Its step scatters from glass to glass by 0.6 to 1.2 V, depending on the layer, so only the mean of many is a prediction. A state's shares are as the DFT code divides it among the atoms, and another division would give other shares.", "zero_of_the_shifts": "The blank only adds HfO₂ to HfO₂, which should shift nothing, yet its vacuum step lies 0.41 ± 0.05 V from that of the stack with no layer, for an unknown cause. So the zero of these shifts is unsure by about that much, and those from the blank were mostly more negative than the measured ones.", "r2SCAN": {"vacuum_step_hafnia_less_silica_eV": -0.726, "slab_gap_eV": 1.221, "highest_filled_state_shares": {"O": 0.94, "Si": 0.0, "Hf": 0.05, "Na": 0.01, "Tc": 0.0}, "lowest_empty_state_shares": {"O": 0.46, "Si": 0.02, "Hf": 0.0, "Na": 0.0, "Tc": 0.52}, "threshold_shift_V": -1.067, "largest_force_left_eV_per_angstrom": 0.688, "dopants": {"Na": {"effective_coordination_number": 4.9, "oxygen_bond_angstrom": 2.414, "share_of_its_oxygens_on_Si": 0.08, "share_of_its_oxygens_on_Hf": 0.5}, "Tc": {"effective_coordination_number": 4.0, "oxygen_bond_angstrom": 1.727, "share_of_its_oxygens_on_Si": 0.12, "share_of_its_oxygens_on_Hf": 0.27}}, "Si_O_Si_bridges": 46, "oxygens_on_one_Si": 4, "O_O_bonds": 0}, "structure_from_the_learned_potentials": {"cell_angstrom": [10.5, 10.5, 32.0], "elements": "O O O O O O Si Si Si O O O Si O Si Si Si Si O O O O O Si O O O Si O O Si O O O Si O O O Si O O Si O O O O O Si Si O Si O O O O O Si O O Si O Si O Si Si Si O O Si O O O O Hf Hf O Hf Hf O O Hf O O O Hf O O O O O O O Hf O Hf O O O O O Hf Hf O O O Hf Hf Hf O Hf O Hf O O O Hf O Hf O O O O O Hf O O O O O Hf O O Hf O Hf O O O Hf O O Hf Hf O O O O O O O Na O O Na Na Tc Na O O O O O O O Tc O Tc Tc O Na O O Tc O O Na O O Tc O", "tags": "110011000000110100011000011101011011011011000001000010111000010101010111122221121222212121222121212221222112111121121212212111122212111111112212111111111111111111111111111111111111", "positions_angstrom": [[0.086, 5.12, 12.32], [3.905, 5.158, 10.74], [2.245, 6.961, 5.907], [9.739, 0.756, 5.12], [0.879, 1.329, 11.074], [7.34, 9.975, 9.88], [4.377, 3.445, 6.688], [8.325, 4.834, 6.468], [2.793, 5.748, 6.835], [3.972, 4.904, 6.056], [1.731, 2.239, 8.758], [9.006, 8.667, 5.448], [4.924, 1.483, 11.757], [3.916, 8.592, 12.968], [6.05, 4.673, 8.696], [8.088, 0.11, 11.196], [5.438, 9.182, 6.524], [8.047, 7.608, 6.245], [8.058, 1.578, 6.891], [1.8, 3.858, 10.705], [3.415, 7.669, 10.528], [2.16, 9.079, 7.657], [0.265, 2.458, 6.697], [9.608, 6.411, 8.479], [4.755, 3.789, 8.248], [6.91, 3.778, 9.717], [1.871, 6.994, 12.67], [0.574, 10.241, 11.135], [3.973, 8.956, 5.849], [8.302, 4.185, 11.8], [6.451, 1.424, 6.768], [8.263, 1.681, 10.837], [2.646, 4.526, 13.034], [10.213, 9.863, 7.327], [9.66, 4.726, 11.051], [10.047, 3.457, 10.07], [1.187, 9.284, 5.25], [5.599, 6.14, 9.259], [3.12, 4.018, 11.568], [9.506, 5.06, 7.581], [9.456, 6.004, 10.05], [1.369, 5.556, 13.265], [5.422, 9.258, 8.167], [1.712, 4.614, 7.307], [3.032, 2.526, 6.574], [6.487, 8.022, 6.118], [5.645, 2.652, 6.056], [4.019, 6.398, 9.657], [9.346, 2.083, 6.03], [3.34, 6.514, 8.147], [2.411, 8.58, 6.121], [6.914, 4.845, 7.315], [7.144, 10.386, 12.494], [8.411, 7.38, 7.854], [0.587, 9.59, 9.694], [9.541, 10.026, 11.63], [0.954, 2.638, 10.129], [0.404, 7.352, 8.25], [8.251, 6.157, 5.531], [1.647, 2.975, 7.329], [6.047, 0.08, 5.965], [2.73, 8.149, 11.956], [5.942, 1.275, 8.301], [7.408, 3.042, 11.061], [10.173, 9.781, 5.706], [5.908, 10.432, 9.215], [8.738, 3.546, 5.547], [4.982, 0.441, 10.474], [0.667, 8.96, 8.271], [6.152, 2.536, 11.933], [1.743, 9.449, 11.913], [3.699, 2.518, 11.659], [5.73, 7.16, 22.584], [1.965, 4.426, 25.348], [8.962, 4.42, 25.354], [0.214, 0.284, 25.056], [0.219, 7.009, 26.449], [4.972, 7.99, 18.912], [3.376, 6.387, 22.293], [7.216, 5.535, 25.069], [1.917, 8.208, 19.463], [7.216, 0.286, 25.063], [5.468, 5.865, 26.88], [0.198, 3.006, 24.865], [3.715, 1.756, 26.449], [5.442, 6.261, 19.845], [1.964, 0.616, 26.866], [1.939, 4.101, 23.254], [5.462, 3.054, 26.833], [1.975, 9.062, 23.164], [1.974, 8.309, 26.812], [3.732, 8.258, 24.861], [0.21, 1.757, 26.448], [0.237, 4.008, 21.16], [3.723, 7.011, 26.448], [3.68, 3.982, 21.204], [8.969, 8.306, 26.826], [4.489, 4.779, 16.961], [1.969, 5.869, 26.872], [1.957, 3.056, 26.815], [5.469, 9.671, 25.344], [0.104, 8.303, 22.63], [8.965, 0.611, 26.874], [3.718, 0.286, 25.054], [5.473, 8.307, 26.824], [7.268, 3.029, 22.765], [7.224, 8.552, 22.714], [5.468, 4.42, 25.357], [8.589, 7.186, 22.144], [3.63, 2.511, 22.605], [10.352, 1.693, 19.198], [5.207, 5.479, 21.68], [5.46, 0.611, 26.872], [9.037, 9.488, 23.237], [1.82, 6.325, 19.84], [7.213, 1.757, 26.456], [5.349, 9.591, 23.172], [8.964, 9.67, 25.347], [3.662, 8.576, 20.608], [8.972, 5.864, 26.878], [3.723, 3.007, 24.868], [4.132, 6.639, 15.005], [3.72, 5.533, 25.064], [5.522, 0.403, 20.788], [8.901, 1.925, 22.268], [5.436, 4.172, 23.276], [7.174, 4.581, 21.388], [8.956, 3.054, 26.832], [7.211, 3.004, 24.871], [1.967, 9.675, 25.341], [0.512, 8.996, 20.786], [0.215, 5.532, 25.063], [3.812, 8.308, 22.693], [1.727, 1.649, 22.617], [0.168, 2.783, 22.805], [9.022, 4.342, 23.244], [9.322, 2.958, 16.871], [5.94, 7.199, 17.179], [1.946, 5.204, 21.456], [6.269, 1.754, 19.458], [0.213, 8.257, 24.863], [7.221, 7.011, 26.455], [9.133, 5.388, 21.47], [7.222, 8.255, 24.866], [3.3, 7.857, 17.987], [6.401, 2.768, 17.074], [3.71, 1.021, 21.23], [8.729, 3.992, 19.355], [0.428, 6.369, 22.234], [1.832, 10.207, 18.488], [9.183, 4.821, 15.03], [5.797, 1.811, 22.316], [6.153, 8.756, 14.499], [2.163, 4.126, 16.223], [6.435, 4.172, 18.986], [9.959, 3.198, 18.425], [2.056, 7.512, 15.763], [0.963, 5.577, 14.798], [8.269, 8.659, 18.279], [6.805, 0.143, 16.826], [1.576, 1.935, 16.618], [2.137, 9.84, 15.695], [9.251, 6.464, 19.606], [6.578, 5.3, 15.201], [1.336, 0.261, 16.878], [8.802, 6.323, 16.848], [5.668, 9.265, 12.987], [5.294, 5.994, 16.065], [0.808, 4.221, 18.236], [1.662, 0.687, 20.553], [5.383, 9.931, 18.971], [4.243, 1.168, 17.231], [9.304, 7.341, 18.114], [10.191, 10.465, 16.688], [0.454, 7.863, 17.812], [9.042, 0.17, 20.59], [6.148, 8.155, 11.82], [4.772, 0.483, 13.024], [5.875, 1.256, 17.674], [7.089, 9.667, 21.121]]}, "structure_after_r2SCAN": {"cell_angstrom": [10.5, 10.5, 32.0], "elements": "O O O O O O Si Si Si O O O Si O Si Si Si Si O O O O O Si O O O Si O O Si O O O Si O O O Si O O Si O O O O O Si Si O Si O O O O O Si O O Si O Si O Si Si Si O O Si O O O O Hf Hf O Hf Hf O O Hf O O O Hf O O O O O O O Hf O Hf O O O O O Hf Hf O O O Hf Hf Hf O Hf O Hf O O O Hf O Hf O O O O O Hf O O O O O Hf O O Hf O Hf O O O Hf O O Hf Hf O O O O O O O Na O O Na Na Tc Na O O O O O O O Tc O Tc Tc O Na O O Tc O O Na O O Tc O", "tags": "110011000000110100011000011101011011011011000001000010111000010101010111122221121222212121222121212221222112111121121212212111122212111111112212111111111111111111111111111111111111", "positions_angstrom": [[0.102, 5.129, 12.304], [3.935, 5.194, 10.72], [2.245, 6.961, 5.907], [9.739, 0.756, 5.12], [0.899, 1.365, 11.076], [7.387, 10.001, 9.837], [4.377, 3.445, 6.688], [8.325, 4.834, 6.468], [2.793, 5.748, 6.835], [3.972, 4.904, 6.056], [1.731, 2.239, 8.758], [9.006, 8.667, 5.448], [4.95, 1.501, 11.758], [3.94, 8.611, 12.897], [6.05, 4.673, 8.696], [8.124, 0.136, 11.162], [5.438, 9.182, 6.524], [8.047, 7.608, 6.245], [8.058, 1.578, 6.891], [1.838, 3.891, 10.66], [3.478, 7.728, 10.454], [2.16, 9.079, 7.657], [0.265, 2.458, 6.697], [9.608, 6.411, 8.479], [4.755, 3.789, 8.248], [6.909, 3.782, 9.715], [1.894, 6.993, 12.485], [0.597, 10.278, 11.115], [3.973, 8.956, 5.849], [8.313, 4.206, 11.786], [6.451, 1.424, 6.768], [8.283, 1.709, 10.811], [2.671, 4.547, 12.991], [10.213, 9.863, 7.327], [9.671, 4.743, 11.044], [10.07, 3.484, 10.062], [1.187, 9.284, 5.25], [5.624, 6.153, 9.232], [3.153, 4.043, 11.533], [9.506, 5.06, 7.581], [9.454, 6.021, 10.049], [1.414, 5.603, 13.195], [5.422, 9.258, 8.167], [1.712, 4.614, 7.307], [3.032, 2.526, 6.574], [6.487, 8.022, 6.118], [5.645, 2.652, 6.056], [4.053, 6.424, 9.633], [9.346, 2.083, 6.03], [3.34, 6.514, 8.147], [2.411, 8.58, 6.121], [6.914, 4.845, 7.315], [7.173, 10.391, 12.446], [8.411, 7.38, 7.854], [0.577, 9.628, 9.673], [9.57, 10.058, 11.616], [0.974, 2.665, 10.127], [0.404, 7.352, 8.25], [8.251, 6.157, 5.531], [1.647, 2.975, 7.329], [6.047, 0.08, 5.965], [2.761, 8.185, 11.867], [5.942, 1.275, 8.301], [7.423, 3.058, 11.058], [10.173, 9.781, 5.706], [5.933, 10.428, 9.208], [8.738, 3.546, 5.547], [5.034, 0.42, 10.499], [0.667, 8.96, 8.271], [6.184, 2.542, 11.941], [1.786, 9.487, 11.852], [3.733, 2.539, 11.612], [5.37, 7.196, 22.152], [1.648, 4.529, 24.651], [8.645, 4.523, 24.657], [-0.104, 0.387, 24.36], [-0.099, 7.112, 25.753], [5.038, 8.283, 18.465], [3.04, 6.547, 21.545], [6.899, 5.638, 24.372], [1.904, 8.442, 18.849], [6.899, 0.389, 24.366], [5.15, 5.968, 26.184], [-0.12, 3.109, 24.168], [3.397, 1.859, 25.752], [5.309, 6.501, 19.347], [1.646, 0.719, 26.17], [1.651, 4.239, 22.526], [5.145, 3.157, 26.137], [1.661, 9.162, 22.483], [1.656, 8.412, 26.116], [3.415, 8.361, 24.164], [-0.108, 1.86, 25.752], [-0.047, 4.073, 20.451], [3.406, 7.114, 25.752], [3.396, 4.168, 20.498], [8.652, 8.41, 26.13], [4.743, 4.879, 16.723], [1.652, 5.972, 26.176], [1.64, 3.159, 26.118], [5.152, 9.774, 24.648], [-0.188, 8.411, 21.902], [8.648, 0.714, 26.177], [3.401, 0.389, 24.358], [5.156, 8.41, 26.127], [6.942, 3.08, 22.074], [6.884, 8.558, 21.985], [5.151, 4.523, 24.66], [8.219, 7.244, 21.337], [3.308, 2.706, 21.929], [9.954, 1.817, 18.636], [4.889, 5.606, 21.061], [5.143, 0.714, 26.175], [8.673, 9.542, 22.482], [1.651, 6.57, 19.158], [6.895, 1.86, 25.759], [5.062, 9.729, 22.448], [8.647, 9.773, 24.65], [3.581, 8.919, 20.048], [8.654, 5.967, 26.181], [3.405, 3.11, 24.171], [4.182, 6.627, 14.719], [3.403, 5.636, 24.367], [5.057, 0.467, 20.228], [8.588, 2.0, 21.615], [5.095, 4.236, 22.589], [6.849, 4.63, 20.725], [8.639, 3.157, 26.135], [6.893, 3.107, 24.174], [1.65, 9.778, 24.644], [0.33, 9.1, 20.094], [-0.102, 5.635, 24.366], [3.521, 8.394, 22.087], [1.424, 1.76, 22.022], [-0.14, 2.882, 22.124], [8.713, 4.437, 22.532], [9.424, 3.321, 16.345], [6.027, 7.384, 16.792], [1.639, 5.336, 20.696], [6.157, 1.769, 19.062], [-0.105, 8.36, 24.167], [6.904, 7.114, 25.759], [8.807, 5.456, 20.746], [6.905, 8.358, 24.169], [3.37, 8.035, 17.507], [6.728, 2.818, 16.83], [3.329, 1.341, 20.441], [8.559, 4.328, 18.726], [0.1, 6.474, 21.502], [1.738, 10.455, 17.867], [9.194, 5.091, 14.708], [5.435, 1.854, 21.739], [6.214, 8.654, 14.315], [2.371, 4.207, 16.03], [6.211, 4.188, 18.536], [9.86, 3.409, 17.976], [2.191, 7.637, 15.5], [1.04, 5.714, 14.719], [8.352, 9.08, 17.882], [6.681, 0.206, 16.279], [1.555, 2.065, 15.922], [2.057, 9.93, 15.097], [9.27, 6.695, 18.906], [6.711, 5.451, 14.844], [1.25, 0.416, 16.225], [8.735, 6.901, 16.185], [5.687, 9.277, 12.87], [5.428, 6.101, 15.743], [0.895, 4.164, 17.957], [1.261, 0.798, 19.975], [4.995, 10.305, 18.246], [4.303, 1.688, 16.49], [9.312, 7.734, 17.542], [10.093, 10.676, 16.03], [0.479, 8.16, 17.194], [8.416, 0.296, 19.776], [6.134, 8.212, 11.649], [4.82, 0.5, 13.028], [5.838, 1.368, 17.166], [6.457, 9.342, 20.201]]}, "run_times": ["melt and quench of 2 cells with the learned potential PET-MAD, 64 runs (180 atoms): 3,535 to 6,091 s each on 4 vCPUs (AMD EPYC).", "r²SCAN relaxation, 128 runs (180 atoms): 208 to 1,401 s each on 16 vCPUs (AMD EPYC, Intel Xeon).", "HSE06 single point (180 atoms): 2,008 s on 16 vCPUs (AMD EPYC)."]}